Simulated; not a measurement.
{"series": "added Cl (2 for each (1×1) cell), on bare (100) faces of the class: group IV", "what_changes": "the material, and with it the slab's cell and thickness", "about": "These values are gathered from the members' own records, and the series may have further members that aren't given here. A pair of members is compared in the methods that have both. The methods disagree on it if two put it in opposite orders, each by more than any stated margin, and it's otherwise too close to tell if one is within that margin. Signs are counted likewise. A percentage is null where the mean size is within the margin. Agreement between methods doesn't show that they're right.", "quantities": [{"quantity": "the mean energy of 1/2 Cl₂(g) → Cl(surface), in eV", "methods_and_checks": ["r²SCAN+rVV10, on the lowest structures that a search on learned potentials and DFT's relaxations found. A mean or a change counts from the starting surface. RPBE, rev-vdW-DF2 and HSE06 are single points on the r²SCAN+rVV10 structures and lattice, and of those only rev-vdW-DF2 has dispersion. The cell keeps the untreated lattice, so a modified layer can be strained. Energies have no zero-point, thermal or spin–orbit terms, and none is a barrier. Against measurements, r²SCAN+rVV10 overbound atoms on metals by a mean 12% of their bonds (28% for halogens), where RPBE erred by 5%, and its shifts of levels were off by 38%. Both missed our marks. No binding energy was checked on a semiconductor."], "members": [{"member": "bare Ge(100), with buckled dimers (p(2×2)), at 12.5 per nm²", "note": "Back bonds broken in the cell: 8. Added atoms that lie beneath a neighbour: 0. Atoms other than H, N, O, S and halogens that lie over 1.2 Å from the starting places that they best match: 4 Ge (up to 3.7 Å; 4 lifted by over 1.5 Å, and at most 2.9). New bonds among the surface's own atoms: 4 Ge–Ge. Its own record lists a doubt.", "r²SCAN+rVV10": -1.8, "RPBE": -1.33, "rev-vdW-DF2": -1.61, "HSE06": -1.58}, {"member": "bare Si(100), with buckled dimers (p(2×2)), at 13.5 per nm²", "note": "Back bonds broken in the cell: 8. Added atoms that lie beneath a neighbour: 0. Atoms other than H, N, O, S and halogens that lie over 1.2 Å from the starting places that they best match: 3 Si (up to 5.2 Å; 3 lifted by over 1.5 Å, and at most 3.6). New bonds among the surface's own atoms: 4 Si–Si.", "r²SCAN+rVV10": -2.22, "RPBE": -1.74, "rev-vdW-DF2": -2.03, "HSE06": -2.0}, {"member": "bare Si₀.₅Ge₀.₅(100), with buckled dimers (p(2×2)), at 13.1 per nm²", "note": "Back bonds broken in the cell: 13. Added atoms that lie beneath a neighbour: 0. Atoms other than H, N, O, S and halogens that lie over 1.2 Å from the starting places that they best match: 4 Ge (up to 5.1 Å) and 5 Si (up to 4.1 Å; 4 lifted by over 1.5 Å, and at most 3.8). With so many moved, another matching of the atoms could give far fewer broken and new bonds. New bonds among the surface's own atoms: 4 Ge–Si and 5 Ge–Ge.", "r²SCAN+rVV10": -2.15, "RPBE": -1.6, "rev-vdW-DF2": -1.94, "HSE06": -1.9}], "agreement": {"margin": 0.03, "all methods": {"on_each_member's_sign": {"agree": 3, "disagree": 0}, "on_each_pair's_order": {"agree": 3, "disagree": 0}}, "RPBE against r²SCAN+rVV10": {"on_each_member's_sign": {"agree": 3, "disagree": 0}, "on_each_pair's_order": {"agree": 3, "disagree": 0}, "mean_difference": 0.5, "mean_absolute_difference_as_percent_of_the_mean_size": 24.3, "mean_absolute_difference_in_changes_between_members_as_percent_of_their_mean_size": 19.0}, "rev-vdW-DF2 against r²SCAN+rVV10": {"on_each_member's_sign": {"agree": 3, "disagree": 0}, "on_each_pair's_order": {"agree": 3, "disagree": 0}, "mean_difference": 0.197, "mean_absolute_difference_as_percent_of_the_mean_size": 9.6, "mean_absolute_difference_in_changes_between_members_as_percent_of_their_mean_size": 4.8}, "HSE06 against r²SCAN+rVV10": {"on_each_member's_sign": {"agree": 3, "disagree": 0}, "on_each_pair's_order": {"agree": 3, "disagree": 0}, "mean_difference": 0.23, "mean_absolute_difference_as_percent_of_the_mean_size": 11.2, "mean_absolute_difference_in_changes_between_members_as_percent_of_their_mean_size": 7.1}}}, {"quantity": "the rise of the vacuum level over the slab's inside, in eV", "methods_and_checks": ["r²SCAN+rVV10, on the lowest structures that a search on learned potentials and DFT's relaxations found. A mean or a change counts from the starting surface. RPBE, rev-vdW-DF2 and HSE06 are single points on the r²SCAN+rVV10 structures and lattice, and of those only rev-vdW-DF2 has dispersion. The cell keeps the untreated lattice, so a modified layer can be strained. Energies have no zero-point, thermal or spin–orbit terms, and none is a barrier. Against measurements, r²SCAN+rVV10 overbound atoms on metals by a mean 12% of their bonds (28% for halogens), where RPBE erred by 5%, and its shifts of levels were off by 38%. Both missed our marks. No binding energy was checked on a semiconductor. A rebuilt layer's shift of levels depends on the structure that its search ended in, which all the methods share. In 76 such layers a second search moved it by a mean 22% (0.24 eV) in r²SCAN+rVV10, and by up to 2 eV, with a change of sign. It moved 78 plain overlayers' shifts by a mean 4%, and seven of those by 0.05 to 0.5 eV."], "members": [{"member": "bare Ge(100), with buckled dimers (p(2×2)), at 12.5 per nm²", "note": "Its own record lists a doubt.", "r²SCAN+rVV10": 1.54, "RPBE": 1.57, "rev-vdW-DF2": 1.58, "HSE06": 1.69}, {"member": "bare Si(100), with buckled dimers (p(2×2)), at 13.5 per nm²", "r²SCAN+rVV10": 0.69, "RPBE": 0.71, "rev-vdW-DF2": 0.73, "HSE06": 0.8}, {"member": "bare Si₀.₅Ge₀.₅(100), with buckled dimers (p(2×2)), at 13.1 per nm²", "r²SCAN+rVV10": 0.61, "RPBE": 0.68, "rev-vdW-DF2": 0.71, "HSE06": 0.74}], "agreement": {"margin": 0.03, "all methods": {"on_each_member's_sign": {"agree": 3, "disagree": 0}, "on_each_pair's_order": {"agree": 2, "disagree": 0, "too_close_to_tell": 1}}, "RPBE against r²SCAN+rVV10": {"on_each_member's_sign": {"agree": 3, "disagree": 0}, "on_each_pair's_order": {"agree": 2, "disagree": 0, "too_close_to_tell": 1}, "mean_difference": 0.04, "mean_absolute_difference_as_percent_of_the_mean_size": 4.2, "mean_absolute_difference_in_changes_between_members_as_percent_of_their_mean_size": 5.4}, "rev-vdW-DF2 against r²SCAN+rVV10": {"on_each_member's_sign": {"agree": 3, "disagree": 0}, "on_each_pair's_order": {"agree": 2, "disagree": 0, "too_close_to_tell": 1}, "mean_difference": 0.06, "mean_absolute_difference_as_percent_of_the_mean_size": 6.3, "mean_absolute_difference_in_changes_between_members_as_percent_of_their_mean_size": 6.5}, "HSE06 against r²SCAN+rVV10": {"on_each_member's_sign": {"agree": 3, "disagree": 0}, "on_each_pair's_order": {"agree": 3, "disagree": 0}, "mean_difference": 0.13, "mean_absolute_difference_as_percent_of_the_mean_size": 13.7, "mean_absolute_difference_in_changes_between_members_as_percent_of_their_mean_size": 4.3}}}]}